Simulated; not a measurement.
{"formula": "CuGaCr4Se8", "space_group": "F-43m", "property": "electric field gradients and quadrupole couplings", "method": {"name": "r²SCAN", "program": "dft", "known_error": "In our tests on 74 crystals, none a known magnet or with a U, 83 quadrupole couplings lay typically 10% from the measured ones, but small ones can be far off, and in four salts with nearly degenerate d orbitals Fe's Mössbauer splittings were mostly 1.6 to 3 times too large."}, "notes": ["The gradients are for atoms at rest. Vzz is the tensor's principal value of largest size. A coupling is the size of eQVzz/h, for the isotope's tabulated quadrupole moment Q (Stone, IAEA, INDC(NDS)-0833, 2021). A site's number counts its element's sites in the structure's order.", "The gradients are those of the magnetic state, whose order, uneven filling of the orbitals or slight distortion can give a site a gradient or an asymmetry that the structure's symmetry forbids. Where it makes a site's atoms differ, the largest is given. An NQR line leaves out the hyperfine field of that order, which would split it.", "The remaining notes are on the crystal's structure and ground state.", "r²SCAN can give a metal moments that are too large, or that the real one lacks, and can choose the wrong order."], "caution": "Some of these results are doubtful; see the notes after them.", "values": {"sites": {"Cu": {"Vzz_1e21_V_per_m2": 0.0}, "Ga": {"Vzz_1e21_V_per_m2": 0.0}, "Cr": {"Vzz_1e21_V_per_m2": -0.92, "asymmetry": 0.0, "Vzz_axis": "along ⟨111⟩", "isotope": "53Cr", "quadrupole_coupling_size_MHz": 3.32, "highest_NQR_line_MHz": 1.66}, "Se1": {"Vzz_1e21_V_per_m2": 18.8, "asymmetry": 0.0}, "Se2": {"Vzz_1e21_V_per_m2": 2.91, "asymmetry": 0.0}}}, "structure": {"cell": {"a": 10.495}, "sites": [["Cu", "4a", 0, 0, 0], ["Ga", "4c", 0.25, 0.25, 0.25], ["Cr", "16e", 0.629, 0.629, 0.629], ["Se", "16e", 0.3839, 0.3839, 0.3839], ["Se", "16e", 0.8672, 0.8672, 0.8672]], "relaxed_in": "r²SCAN", "starting_structure": "a calculated one from the Materials Project"}, "ground_state": {"method": "r²SCAN", "program": "dft", "energy_above_hull_meV_per_atom": 0, "magnetic_order": "ferromagnetic", "kind_of_order_is_decided_in_this_method": false}, "notes_on_the_results": {"notes": ["Among the atoms of Cr, Vzz lies along 4 different directions.", "By Löwdin's projections, Cr's d orbitals hold 4.73 electrons, and dxy + dx²−y² − (dxz + dyz)/2 − dz² is −0.04, with z along the axis of Vzz. These counts move charge from anions to cations, so they compare only between sites with like neighbours, and to about 0.03 electron. A positive imbalance makes Vzz more positive, but uneven p orbitals, which aren't counted, often outweigh it.", "At Se1 and Se2, a coarser mesh of k-points may change the gradient by up to a quarter, or by 0.04 × 10²¹ V/m² where it is small.", "The remaining notes are on the crystal's structure and ground state.", "The magnetic order is undecided, since the lowest states are too close to rank with confidence.", "The gap depends on the order: in r²SCAN and on the same k-points, another state, with opposed spins and no net moment, has a gap of 0.59 eV.", "The ground state's bands, in r²SCAN, touch or overlap only slightly, and that functional can close a real gap."]}, "run_times": {"this_property": ["r²SCAN single point with electric field gradients, 2 runs (14 atoms, spin-polarised): 31 s (7×7×7 k-mesh) and 47 s (9×9×9 k-mesh) on 16 vCPUs (AMD EPYC).", "r²SCAN single point (14 atoms, 432 k-points, spin-polarised): 46 s on 16 vCPUs (AMD EPYC).", "Together these used 33 vCPU-minutes."]}}